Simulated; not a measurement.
{"step": "Ni(iPr-dad)* → Ni(CH3CH(CH3)NCHCHNC(CH3)CH3)* + H*", "abbreviations": {"iPr-dad": "1,4-diisopropyl-1,4-diazabutadiene, C8H16N2"}, "face": "NiSi(010)", "about": "Part of a network of reactions for the thermal atomic layer deposition of NiSi on itself. The slab was cut from the crystal at rev-vdW-DF2's lattice (a = 5.156, b = 3.364, c = 5.600 Å), and is 6.7 Å thick, with its lowest 40% of atoms held and Ni and Si outermost. In rev-vdW-DF2 its surface energy is 16% above that of the lowest face that was tried, (111), at chemical potentials midway between those of the film's equilibria with its two neighbouring solids. In rev-vdW-DF2's tests of this slab with Cl, CO and an adatom, a finer k-mesh than the energies' moved an energy of adsorption by up to 0.01 eV (0.9%), a wider cell (where the site was the same) by 0.05 eV (3.9%), and more held layers by 0.03 eV (2.3%), where the percentages are of those energies' mean size. Large adsorbates in the wide cell also shift the top atoms sideways, by up to 0.5 Å, which those tests don't cover. ", "method": "Plane-wave PAW DFT in our DFT code. rev-vdW-DF2 made the structures and vibrations, from starts that learned potentials proposed, and r²SCAN+rVV10, optB88-vdW and RPBE are single points on those structures. optB88-vdW is close kin to rev-vdW-DF2, so their agreement shows little, and RPBE has no dispersion, so it binds large fragments too weakly. A star marks what is adsorbed. Each fragment is alone in its cell on a clean face, where a film that grows is crowded and rough. Energies are electronic, with no zero-point energy unless they say so. The slab is Ni60Si60, with its lowest 48 atoms held, in a cell of 1.73 nm² by 25 Å, with a dipole correction. Its k-mesh is 2×2 shifted for structures and 3×3 shifted for energies, which are extrapolated from a Gaussian smearing of 0.2 eV. Each energy had a search for lower electronic states. rev-vdW-DF2's also tested for a magnet, and the other methods have spin only where it found one. Wavenumbers are with the slab held still, so by the reduced mass the stretch of a bond to one of its atoms is too low, by up to about half where that atom is much the lighter. Reactants and products are each at their lowest found, and apart, from runs that aren't among those timed here. Atoms count as bonded within 1.22 times the sum of their covalent radii plus 0.1 Å, and hollows of different stacking aren't told apart.", "search": "The learned potential PET-MAD began 18 scans and 40 guesses with the bonds half made, and refined the lowest, which it also tried at 24 other places. Another learned potential climbed from 32 copies of the lowest tops. DFT tried 2 of the lowest paths, and a lower one may exist. Moves between sites and conformers are taken to be faster than the step. One calculator jumped between all these structures, which is the likely cause of any warning on its trajectory's energy.", "known_errors": ["Against 15 barriers of small molecules on Ru, Rh, Ir and NiAl, derived from measurements (three are those of functionals that match molecular beams, one of them RPBE), the mean absolute error was 0.41 eV (46% of the mean size) in rev-vdW-DF2, 0.50 (55%) in r²SCAN+rVV10, 0.35 (39%) in optB88-vdW and 0.16 (18%) in RPBE. On average rev-vdW-DF2 put the 7 from the gas 0.56 eV (77%) too low, the 5 splittings on the surface 0.29 eV (31%) too low and the 3 recombinations 0.28 eV (22%) too high. In rev-vdW-DF2, 29 differences between them of over 0.2 eV (0.87 on average) were 58% off, and 86% had the right sign. So rev-vdW-DF2 missed our pass mark (0.2 eV and 25%, with differences under 50% off and 85% right in sign). RPBE met it. Trends between faces are barely tested. No measured case had a halogen, a precursor or a large ligand, or was on Mo or a silicide.", "In all 26 whole reactions that were checked against tabulated enthalpies (of metal halides, carbonyls and RuO₄), all four methods put the way from the gaseous precursor to the film too far uphill, by a mean 1.6 to 1.9 eV a molecule (47% to 57% of the mean size). Their spread doesn't show this error, and how it's shared among the steps is unknown.", "A random 162 steps were searched again on PET-MAD alone, about three times as hard and from another seed. In rev-vdW-DF2 its top was over 0.1 eV lower (about 14% of a typical barrier) in 24, and that much higher in 11. Only 10 of the lower ones were converged saddles that lead to the products, and those were at most 0.5 eV lower.", "As a test of the program alone, VASP made r²SCAN+rVV10 single points on the same structures for 1099 steps of smaller fragments without spin. Its barriers differed from our DFT code's by a mean 0.004 eV (0.6% of their mean size), and by at most 0.03."], "outcome": "The top is a saddle that was converged on DFT's forces, with a negative curvature along its mode. DFT relaxations from its two sides gave the structures before and after it. Those could stop at 0.05 eV/Å, so either may be a shelf and no true minimum.", "top_above_the_reactants_eV": {"rev-vdW-DF2": 0.64, "r²SCAN+rVV10": 0.67, "optB88-vdW": 0.61}, "reaction_energy_eV": {"rev-vdW-DF2": -0.28, "r²SCAN+rVV10": -0.41, "optB88-vdW": -0.25, "signs": "differ, but only by RPBE's"}, "rates": {"about": "By transition-state theory, at kT/h over the highest in free energy of the top and the two sides, with no tunnelling, diffusion or count of equivalent paths. Where two fragments meet, a constant is per site, and is to be multiplied by both coverages. The adsorbate's atoms vibrate harmonically on a rigid slab, with imaginary modes and those under 50 cm⁻¹ raised to that, which understates the entropy of what is loosely bound.", "°C": [200, 300, 400], "forward": {"rev-vdW-DF2_zero_point_change_to_the_top_eV": -0.16, "rev-vdW-DF2_prefactor_over_the_top_at_300_°C_per_s": "1.4e+12", "log10_rate_constant_per_s": {"rev-vdW-DF2": [7.0, 7.9, 8.6], "r²SCAN+rVV10": [6.7, 7.7, 8.4], "optB88-vdW": [7.3, 8.1, 8.8], "RPBE": [3.2, 4.8, 5.9], "range": [4.1, 3.3, 2.9], "range_without_RPBE": [0.6, 0.4, 0.4]}}, "backward": {"rev-vdW-DF2_zero_point_change_to_the_top_eV": -0.04, "rev-vdW-DF2_prefactor_over_the_top_at_300_°C_per_s": "3.9e+13", "log10_rate_constant_per_s": {"rev-vdW-DF2": [4.2, 5.9, 7.0], "r²SCAN+rVV10": [2.4, 4.4, 5.8], "optB88-vdW": [4.7, 6.3, 7.4], "RPBE": [8.1, 9.1, 9.8], "range": [5.7, 4.7, 4.0], "range_without_RPBE": [2.3, 1.9, 1.6]}}}, "in_rev-vdW-DF2": {"apart": {"Ni(iPr-dad)*": "Ni to 3 Ni and 4 Si; N to 1 Si (×2)", "Ni(CH3CH(CH3)NCHCHNC(CH3)CH3)*": "Ni to 4 Ni and 3 Si; C to 1 Si; N to 1 Si (×2); C to 1 Ni and 1 Si", "H*": "H to 1 Si"}, "along_the_path": {"before": {"eV_against_the_top_on_the_structures_mesh": -0.5, "parting_C18–H19_Å": 1.11, "bonded": "Ni to 4 Ni and 3 Si; C to 1 Si; N to 1 Si"}, "top": {"eV_against_the_top_on_the_structures_mesh": 0.0, "parting_C18–H19_Å": 1.7, "bonded": "Ni to 4 Ni and 3 Si; C to 1 Si; N to 1 Si; H to 1 Si"}, "after": {"eV_against_the_top_on_the_structures_mesh": -0.16, "parting_C18–H19_Å": 2.69, "bonded": "Ni to 3 Ni and 3 Si; C to 1 Si; N to 1 Si; H to 1 Si"}}, "at_the_top": {"bonds_to_the_slab_Å": {"Ni1–Si(s)": [2.18, 2.32, 2.4], "Ni1–Ni(s)": [2.47, 2.6, 2.67, 2.78], "C15–Si(s)": [2.02], "N17–Si(s)": [1.86], "H19–Si(s)": [1.59]}, "own_bonds_Å": {"C2–C6": 1.53, "C6–C8": 1.52, "Ni1–N12": 1.94, "C6–N12": 1.48, "N12–C13": 1.29, "C13–C15": 1.5, "C15–N17": 1.5, "N17–C18": 1.35, "C18–C20": 1.51, "C18–C24": 1.5}, "bader_charge_e": -1.5, "bader_charges_e": {"Ni1": -0.1, "C2": 0.02, "C6": 0.33, "C8": 0.02, "N12": -1.1, "C13": 0.62, "C15": -0.22, "N17": -1.34, "C18": 0.49, "C20": 0.03, "C24": 0.01}, "work_function_eV": {"clean": 5.02, "with_it": 3.77}, "d_band_centre_of_the_bonded_atoms_when_clean_eV": -2.02, "wavenumbers_cm-1": "497i 46 72 84 95 126 135 145 161 168 186 204 216 223 227 237 248 274 293 329 371 411 443 474 498 525 564 622 684 787 824 854 861 901 904 912 921 930 976 999 1029 1050 1101 1107 1133 1162 1226 1260 1291 1299 1326 1344 1345 1356 1359 1364 1405 1406 1420 1420 1435 1435 1442 1443 1576 1599 2883 2885 2920 2928 2931 2937 2959 2986 2991 2993 3003 3015 3019 3022 3036", "structure_Å": "Ni1 0.00 0.00 0.58; C2 -1.36 -1.39 3.57; H3 -2.17 -0.65 3.65; H4 -1.52 -1.99 2.66; H5 -1.41 -2.07 4.44; C6 0.01 -0.71 3.55; H7 0.15 -0.19 4.52; C8 1.15 -1.71 3.37; H9 2.12 -1.20 3.30; H10 1.01 -2.30 2.45; H11 1.17 -2.41 4.22; N12 0.05 0.33 2.50; C13 0.11 1.56 2.89; H14 0.13 1.78 3.96; C15 0.20 2.67 1.89; H16 -0.24 3.58 2.29; N17 1.67 2.89 1.65; C18 2.36 3.75 2.43; H19 2.71 5.07 1.44; C20 1.64 4.58 3.47; H21 0.81 5.15 3.04; H22 1.24 3.94 4.28; H23 2.35 5.28 3.92; C24 3.81 3.47 2.70; H25 4.33 3.06 1.82; H26 3.88 2.71 3.50; H27 4.34 4.38 3.03; Si(s) 0.76 -0.70 -1.58; Ni(s) -1.49 0.10 -1.54; Ni(s) 0.68 1.59 -1.46; Si(s) -0.89 2.12 0.28; Si(s) -1.17 -1.74 -0.03; Ni(s) 1.11 -2.44 -0.15; Ni(s) 2.39 -0.18 -0.02; Si(s) 2.33 2.09 0.11; Si(s) 2.34 5.65 0.00"}}, "notes": ["Whatever has over nine atoms other than H is in a wider cell than the rest. Each energy is taken against its own cell's clean slab."], "doubts": ["Some of these results are doubtful; see the notes after them."], "notes_on_the_results": {"doubts": ["Ni(iPr-dad)* moves distant atoms of the slab by up to 0.43 Å, so its energy may include a change of the face itself."]}, "run_times": ["a search for a fragment's poses with the learned potential PET-MAD (147 atoms): 1,332 s on 16 vCPUs (AMD EPYC).", "a search for a step's saddles with the learned potential PET-MAD (147 atoms): 1,511 s on 16 vCPUs (Intel Xeon).", "rev-vdW-DF2 search for a saddle and its ends in our DFT code, with the learned potential PET-MAD choosing the steps, 2 runs (147 atoms): 1,594 to 2,764 s each on 16 vCPUs (Intel Xeon).", "rev-vdW-DF2 relaxation of a slab in our DFT code (120 atoms): 128 s on 16 vCPUs (Intel Xeon).", "rev-vdW-DF2 single point on a slab in our DFT code, with a search for lower electronic states, 3 runs (120 to 147 atoms): 95 to 746 s each on 16 vCPUs (AMD EPYC, Intel Xeon).", "r²SCAN+rVV10 single point on a slab in our DFT code, with a search for lower electronic states, 2 runs (120 to 147 atoms): 452 to 472 s each on 16 vCPUs (AMD EPYC, Intel Xeon).", "optB88-vdW single point on a slab in our DFT code, with a search for lower electronic states, 2 runs (120 to 147 atoms): 96 to 124 s each on 16 vCPUs (AMD EPYC).", "RPBE single point on a slab in our DFT code, with a search for lower electronic states, 2 runs (120 to 147 atoms): 116 to 119 s each on 16 vCPUs (AMD EPYC, Intel Xeon).", "searches for saddles and their ends with a learned potential, and not DFT (147 atoms): 42 s on one shared H100.", "rev-vdW-DF2 force constants of an adsorbate by finite differences in our DFT code, 5 runs (147 atoms): 1,005 to 4,104 s each on 16 vCPUs (AMD EPYC, Intel Xeon)."]}